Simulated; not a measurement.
{"formula": "FeAuCl5", "space_group": "P-1", "property": "electric field gradients and quadrupole couplings", "method": {"name": "r²SCAN+U+rVV10 (U = 2.5 eV on Fe)", "program": "dft", "known_error": "These runs use the DFT code's usual PAW data, as the ground state did."}, "notes": ["The gradients are for atoms at rest. Vzz is the tensor's principal value of largest size. A coupling is the size of eQVzz/h, for the isotope's tabulated quadrupole moment Q (Stone, IAEA, INDC(NDS)-0833, 2021). A site's number counts its element's sites in the structure's order.", "Spin–orbit coupling is left out, which can move the gradients at and beside Au. In our tests it moved some heavy elements' by next to nothing, and Bi's in Bi₂Se₃ by over half.", "The gradients are those of the magnetic state, whose order, uneven filling of the orbitals or slight distortion can give a site a gradient or an asymmetry that the structure's symmetry forbids. Where it makes a site's atoms differ, the largest is given. An NQR line leaves out the hyperfine field of that order, which would split it.", "The remaining notes are on the crystal's structure and ground state.", "r²SCAN+U+rVV10 can choose the wrong magnetic order, or give one to a crystal that really has none."], "caution": "Some of these results are doubtful; see the notes after them.", "values": {"sites": {"Fe": {"Vzz_1e21_V_per_m2": 7.76, "asymmetry": 0.63}, "Au1": {"Vzz_1e21_V_per_m2": -11.5, "asymmetry": 0.72, "Vzz_axis": "towards a neighbouring Cl", "isotope": "197Au", "quadrupole_coupling_size_MHz": 152, "highest_NQR_line_MHz": 82.0}, "Au2": {"Vzz_1e21_V_per_m2": 14.1, "asymmetry": 0.65, "Vzz_axis": "at 87° to its shortest bond (to Cl)", "isotope": "197Au", "quadrupole_coupling_size_MHz": 187, "highest_NQR_line_MHz": 99.9}, "Cl1": {"Vzz_1e21_V_per_m2": 33.5, "asymmetry": 0.09, "isotope": "35Cl", "quadrupole_coupling_size_MHz": 66.1, "highest_NQR_line_MHz": 33.1}, "Cl2": {"Vzz_1e21_V_per_m2": -16.9, "asymmetry": 0.95, "isotope": "35Cl", "quadrupole_coupling_size_MHz": 33.4, "highest_NQR_line_MHz": 19.1}, "Cl3": {"Vzz_1e21_V_per_m2": 9.72, "asymmetry": 0.21, "isotope": "35Cl", "quadrupole_coupling_size_MHz": 19.2, "highest_NQR_line_MHz": 9.67}, "Cl4": {"Vzz_1e21_V_per_m2": 18.1, "asymmetry": 0.9, "isotope": "35Cl", "quadrupole_coupling_size_MHz": 35.8, "highest_NQR_line_MHz": 20.2}, "Cl5": {"Vzz_1e21_V_per_m2": 9.42, "asymmetry": 0.05, "isotope": "35Cl", "quadrupole_coupling_size_MHz": 18.6, "highest_NQR_line_MHz": 9.31}}}, "structure": {"cell": {"a": 6.552, "b": 6.91, "c": 8.925, "alpha": 74.87, "beta": 70.07, "gamma": 82.51}, "sites": [["Fe", "2i", 0.4584, 0.1996, 0.2358], ["Au", "1a", 0, 0, 0], ["Au", "1g", 0, 0.5, 0.5], ["Cl", "2i", 0.0379, 0.2848, 0.7569], ["Cl", "2i", 0.1738, 0.7814, 0.8275], ["Cl", "2i", 0.309, 0.935, 0.4057], ["Cl", "2i", 0.3732, 0.4547, 0.3706], ["Cl", "2i", 0.3811, 0.263, 0.0108]], "relaxed_in": "r²SCAN+U+rVV10 (U = 2.5 eV on Fe)", "starting_structure": "a calculated one from the Alexandria database"}, "ground_state": {"method": "r²SCAN+U+rVV10", "program": "dft", "energy_above_hull_meV_per_atom": 84, "magnetic_order": "antiferromagnetic"}, "notes_on_the_results": {"notes": ["By Löwdin's projections in the DFT code, Au1's d orbitals hold 9.47 electrons, and dxy + dx²−y² − (dxz + dyz)/2 − dz² is +0.23, with z along the axis of Vzz; Au2's d orbitals hold 9.44 electrons, and dxy + dx²−y² − (dxz + dyz)/2 − dz² is −0.32, with z along the axis of Vzz. These counts move charge from anions to cations, so they compare only between sites with like neighbours, and to about 0.03 electron. A positive imbalance makes Vzz more positive, but uneven p orbitals, which aren't counted, often outweigh it.", "The gradient at Au1 and Au2 is less sure than the known error says. Those of linear gold(I) were 11 to 38% too small, and those of square-planar gold(III) up to 1.9 mm/s off, most of all where the measured one is near zero.", "At Fe, Cl1, Cl2, Cl3, Cl4 and Cl5, a coarser mesh of k-points may change the gradient by up to a quarter, or by 0.04 × 10²¹ V/m² where it is small.", "Where the asymmetry is near 1, Vzz's sign and axis say little.", "The remaining notes are on the crystal's structure and ground state.", "The crystal's relaxation began in space group C2/c with 14 atoms in the primitive cell, and didn't keep that symmetry.", "The electrons with a U may settle in several states, and this is the lowest that a search found in this cell.", "The crystal comes out as a metal with its U, which suits insulators: a U favours moments, and an order of charges or orbitals that would open a gap can be missed."]}, "run_times": {"this_property": ["r²SCAN+U+rVV10 single point with electric field gradients (28 atoms, 160 k-points, spin-polarised): 1.8 min on 16 vCPUs (Intel Xeon).", "r²SCAN+U+rVV10 single point with electric field gradients on a coarser k-mesh as a check (28 atoms, 84 k-points, spin-polarised): 2.4 min on 16 vCPUs (Intel Xeon).", "r²SCAN+U+rVV10 single point (28 atoms, 150 k-points, spin-polarised): 3.8 min on 16 vCPUs (AMD EPYC).", "Together these used 2.1 vCPU-hours."]}}